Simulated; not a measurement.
{"formula": "BaGa2Sb2O7", "space_group": "R32", "property": "Pockels effect", "method": {"name": "r²SCAN perturbation theory for χ⁽²⁾, the Raman tensors, the Born charges and the vibrations at Γ, in a clamped cell at 0 K and at low optical frequency", "program": "The DFT code, with our own scripts for combining those by Veithen, Gonze and Ghosez's formula", "known_error": "The error of these figures isn't known, since our tests against measurement counted no such run."}, "notes": ["A direction in square brackets is a lattice vector's.", "The values leave out spin–orbit coupling.", "The remaining notes are on the crystal's structure and ground state.", "The gap in r²SCAN is typically 20 to 30% too narrow, by our tests."], "values": {"largest_r_pm_per_V": null, "largest_n3r_pm_per_V": null, "largest_n3r_over_the_permittivity_along_the_field_pm_per_V": null}, "structure": {"cell": {"a": 5.519, "c": 24.686}, "sites": [["Ba", "3a", 0, 0, 0], ["Ga", "6c", 0, 0, 0.4275], ["Sb", "6c", 0, 0, 0.2226], ["O", "3b", 0, 0, 0.5], ["O", "18f", 0.0091, 0.6052, 0.9324]], "relaxed_in": "r²SCAN", "starting_structure": "a calculated one, made by putting other elements into a structure from the Materials Project or the Crystallography Open Database and relaxing it with the learned potential PET-OMat"}, "ground_state": {"method": "r²SCAN", "program": "dft", "energy_above_hull_meV_per_atom": 9, "magnetic_order": "none"}, "notes_on_the_results": {"notes": ["This run failed a check, so its figures are only in these notes, as calculated, and aren't given as values. The clamped permittivity, which follows the same vibrations, rests on a polar vibration so soft, at 31 cm⁻¹, that a small error in the forces would change it by more than a fifth. That vibration's kinetic energy is 67% O, 19% Sb and 13% Ga.", "The electrons' response keeps r²SCAN's own gap, which is about 3.7 eV on its k-mesh, though a mesh can miss the band edges. The cell is clamped, as above its acoustic resonances, so the part that a piezoelectric strain adds is left out.", "r in pm/V, with its electrons' and its ions' parts in brackets, and x along a and z along c: r₁₁ = +3.71 (+0.95, +2.77), r₄₁ = −0.35 (0.00, −0.35), and symmetry gives the rest.", "The largest coefficient for any polarisation of the light and direction of the field is 3.74 pm/V, for light polarised at θ = 85° from z and φ = −30° from x, and a field along [110]. The clamped permittivity along that field is 24.0.", "Of that coefficient, taken as positive, the electrons give +0.94 pm/V and the ions +2.81. The ions' largest parts come from the vibrations at 89 cm⁻¹ (+1.32 pm/V, with its kinetic energy 76% on Ba) and 52 cm⁻¹ (+1.16 pm/V, with 52% on Sb and 38% on O). An assumed error of 0.06 eV/Å² in the force constants could change the largest r by about 0.44 pm/V.", "The electrons' refractive index n at low frequency is 1.876 for light polarised across c and 1.751 along it. A field E changes the refractive index n by −n³rE/2.", "The product n³r reaches 24.7 pm/V, for about the same light and field as r.", "The ratio of n³r to the clamped permittivity along the field reaches 1.17 pm/V, for light polarised at θ = 86° from z and φ = −30° from x, and a field at θ = 37° from z and φ = 60° from x. There n is 1.875, the clamped permittivity is 12.7, and r is 2.25 pm/V, of which the electrons give +0.57 pm/V and the ions +1.68. The ions' largest parts come from the vibrations at 89 cm⁻¹ (+0.80 pm/V, with its kinetic energy 76% on Ba) and 52 cm⁻¹ (+0.68 pm/V, with 52% on Sb and 38% on O). With the force constants stiffer by an assumed error of 0.06 eV/Å², the r in the largest n³r over the permittivity would be about 2.06 pm/V. With them as much softer, it could change far more."]}, "run_times": {"this_property": ["r²SCAN DFPT Raman tensors and χ⁽²⁾ with their ground state (12 atoms, 3×3×3 k-mesh, 4×4×4 k-mesh for the density and further k-points of its own for the field's response): 30 s on 16 vCPUs (AMD EPYC).", "r²SCAN DFPT Γ-point phonons, permittivity and Born charges with their ground state (12 atoms, 49 k-points, further k-points of its own for the field's response): 22 s on 16 vCPUs (AMD EPYC).", "Together these used 14 vCPU-minutes."]}}